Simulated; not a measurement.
{"formula": "EuVO4", "space_group": "I4_1/amd", "property": "relaxed structure and ground state", "method": {"name": "BEEF-vdW", "program": "VASP 6.6.1", "in_general": "The crystal is relaxed with density functional theory in VASP, a plane-wave PAW code, using BEEF-vdW, a nonlocal van der Waals functional that was trained on molecules, solids and surfaces, with spin. DFT starts from a learned potential's guess (PET-MAD or PET-OMat) where that lies near the starting structure, and from the starting structure too where the guess goes far. A few collinear magnetic orders are tried wherever a moment survives, and the relaxation keeps the starting symmetry unless such an order lowers it. All this is at 0 K, for perfectly ordered crystals, without zero-point energy, spin–orbit coupling or a Hubbard U. VASP gives the energies, forces and stresses, and our own optimiser moves the atoms and the cell, with the stress corrected for the finite cutoff.", "caveats": ["The ground state's runs didn't search the filling of the open d or f shell, so a state of lower energy, perhaps with a gap, may have been missed."]}, "notes": ["Eu's 4f electrons are in the valence. Functionals often place such levels poorly, and we haven't tested BEEF-vdW on them."], "caution": "Some of these results are doubtful; see the notes after them.", "structure": {"origin_choice": 2, "cell": {"a": 7.406, "c": 6.493}, "sites": [["Eu", "4a", 0, 0.75, 0.125], ["V", "4b", 0, 0.25, 0.375], ["O", "16h", 0, 0.0697, 0.207]], "relaxed_in": "BEEF-vdW", "starting_structure": "a calculated one from the Materials Project", "before_relaxation": {"space_group": "I4_1/amd", "origin_choice": 2, "cell": {"a": 7.295, "c": 6.402}, "sites": [["Eu", "4a", 0, 0.75, 0.125], ["V", "4b", 0, 0.25, 0.375], ["O", "16h", 0, 0.0685, 0.2043]]}}, "values": {"volume_Å3_per_atom": 14.84, "density_g_per_cm3": 4.98, "formation_energy_eV_per_atom": -2.715, "band_gap_eV": 0.0, "magnetic_order": "ferromagnetic", "net_spin_moment_μB_per_formula_unit": 6.0, "largest_atomic_spin_moment_μB": 6.15}, "notes_on_the_results": {"notes": ["Relaxed EuVO₄: space group I4_1/amd, 12 atoms in the primitive cell, 14.84 Å³ per atom, 4.98 g/cm³", "Neighbours: Eu has 8 O (4 at 2.43 and 4 at 2.54 Å) [distorted EuO₈ triangular dodecahedron]. V has 4 O at 1.72 Å [VO₄ tetrahedron, angles 102 to 114°]. O has 1 V at 1.72 Å and 2 Eu at 2.43 and 2.54 Å. The shortest Eu–V distance is 3.25 Å.", "Formation energy: −2.715 eV per atom, from distorted bcc Eu (space group Cmme, antiferromagnetic in BEEF-vdW), bcc V (space group Im-3m) and O₂ molecules.", "A moment of about 6 μB marks Eu as trivalent, or nearly so. The real trivalent ion has no moment in its ground state, since its orbital moment, which is left out here, cancels its spin. Functionals also tend to put its one empty majority-spin 4f level too low, which can make a gap far too narrow.", "Magnetism: ferromagnetic, with a net moment of 6.00 μB per formula unit (μ₀M = 0.785 T). The moments within atomic spheres, whose radii are about 0.4 of each atom's shortest bond and so grow with it, are Eu 6.15, V 0.04, O −0.08 μB.", "This is the lowest state found from 14 collinear starts. On the structure relaxed from parallel spins, rougher runs with fewer k-points give the states these energies in meV per Eu, by the share of Eu–Eu pairs that are opposed: parallel, 0; 1/4 at 4.04 Å and 1/4 at 6.12 Å, +18.0; 1/4 at 4.04 Å and 3/4 at 6.12 Å, +24; half at 4.04 Å and half at 6.12 Å, +40; all at 4.04 Å and all at 6.12 Å, +64. With each relaxed and with the full k-points, the best other state of short period lies 24 meV per Eu higher. An order that turns over less often, as with two layers up and two down, or unevenly, as with one spin in four, lies closer to parallel spins, at +19.5 meV per Eu with the full k-points, but isn't counted as the best other state. The list leaves out further states, from +50 up.", "Band gap (BEEF-vdW): none, so it is a metal. The density of states at the Fermi level, averaged over about 0.1 eV, is 1.43 per eV per atom. Its spin polarisation is 100%, in favour of the majority spin. It is a half-metal: the minority spin has a gap of 3.25 eV, with the Fermi level 0.42 eV above the gap's lower edge."], "on_the_method": {"caveats": ["A moment of about 6 μB marks Eu as trivalent, or nearly so. The real trivalent ion has no moment in its ground state, since its orbital moment, which is left out here, cancels its spin. Functionals also tend to put its one empty majority-spin 4f level too low, which can make a gap far too narrow."]}}, "run_times": {"this_calculation": ["VASP, BEEF-vdW single point, 13 runs (12 atoms, spin-polarised): from 1.9 min (45 k-points, light settings) to 8.7 min (256 k-points) on 16 vCPUs, summing to 45 min.", "VASP, BEEF-vdW single point, 8 runs (spin-polarised): from 8.0 min (24 atoms, 36 k-points, light settings) to 6.1 h (48 atoms, 64 k-points) on 32 vCPUs, summing to 10 h.", "The learned potential PET-OMat, finite-difference Hessian to precondition DFT's relaxation, 5 runs: from 7 s (12 atoms) to 14 s (24 atoms) on 4 vCPUs (AMD EPYC), summing to 52 s.", "VASP, BEEF-vdW relaxation, 3 runs (12 atoms, spin-polarised): from 9.5 min (5×5×5 k-mesh, 4 steps) to 31 min (108 k-points, 5 steps) on 16 vCPUs, summing to 51 min.", "VASP, BEEF-vdW relaxation (24 atoms, 63 k-points, spin-polarised, 5 steps): 72 min on 32 vCPUs (Intel Xeon).", "VASP, BEEF-vdW relaxation, unfinished (48 atoms, 36 k-points, spin-polarised): 5.0 h on 32 vCPUs (AMD EPYC).", "VASP, BEEF-vdW single point with band energies (12 atoms, 256 k-points, bands at 75 k-points, spin-polarised): 13 min on 16 vCPUs (AMD EPYC).", "Together these used 546 vCPU-hours."]}}